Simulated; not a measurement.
{"formula": "K3Mg2CdH9", "space_group": "P-3m1", "property": "effective masses", "method": {"name": "r²SCAN without spin–orbit coupling or phonons, as the bare bands' conductivity masses, averaged over each edge's carriers at 300 K", "program": "The DFT code and BoltzTraP2 26.3.1", "known_error": "In our tests against HSE06 with spin–orbit coupling, r²SCAN's mean masses were 8% off for the electrons of 12 semiconductors and 13% off for the holes of nine, which were mostly too light."}, "notes": ["A carrier's mass is the harmonic mean over directions.", "The distance to the next band is the least at one k-point, among the states within 0.1 eV of the edge.", "The remaining notes are on the crystal's structure and ground state.", "The gap in r²SCAN is typically 20 to 30% too narrow, by our tests."], "structure": {"cell": {"a": 5.697, "c": 6.979}, "sites": [["K", "1a", 0, 0, 0], ["K", "2d", "1/3", "2/3", 0.3363], ["Mg", "2d", "1/3", "2/3", 0.8386], ["Cd", "1b", 0, 0, 0.5], ["H", "3e", 0.5, 0, 0], ["H", "6i", 0.169, 0.831, 0.6704]], "relaxed_in": "r²SCAN", "starting_structure": "a calculated one from the Alexandria database"}, "values": {"electron_mass_mₑ": 0.33, "electron_masses_by_direction_mₑ": {"in the ab plane": 0.32, "along c": 0.34}, "electron_density_of_states_mass_mₑ": 0.32, "effective_density_of_conduction_states_at_300_K_per_cm3": 4.6e+18, "conduction_bottom_at": "A", "distance_to_the_next_conduction_band_eV": 2.32, "hole_mass_mₑ": 0.61, "hole_masses_by_direction_mₑ": {"in the ab plane": 0.6, "along c": 0.62}, "hole_density_of_states_mass_mₑ": 1.5, "effective_density_of_valence_states_at_300_K_per_cm3": 4.7e+19, "valence_top_at": "L", "distance_to_the_next_valence_band_eV": 1.26}, "ground_state": {"method": "r²SCAN", "program": "dft", "energy_above_hull_meV_per_atom": 28, "magnetic_order": "none"}, "run_times": {"this_property": ["r²SCAN single point with band energies (15 atoms, 4×4×4 k-mesh, bands at 38 k-points): 19 s on 4 vCPUs (Intel Xeon).", "r²SCAN single point with band energies, 5 runs (15 atoms, 4×4×4 k-mesh): from 6 s (bands at 141 k-points) to 12 s (bands at 320 k-points) on 16 vCPUs (Intel Xeon), summing to 49 s.", "BoltzTraP2, band interpolation and Boltzmann transport (15 atoms, 3 bands, 607 irreducible k-points): 14 s on 4 vCPUs (AMD EPYC).", "Together these used 15 vCPU-minutes."]}}